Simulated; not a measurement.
{"formula": "Cs2SiP2", "space_group": "Ibam", "property": "refractive index and optical absorption", "method": {"name": "r²SCAN+rVV10 by independent particles, moved to HSE06's gap, without excitons, local fields, phonons or spin–orbit coupling", "program": "dft", "known_error": "In our tests on 54 crystals with direct gaps over 1.2 eV, it missed the refractive index measured below the gap by 3% on average, while Abbe numbers were about a quarter too high, and absorption near the edge was often only half the measured."}, "notes": ["The onsets share the error of HSE06's gap. In our tests on 150 semiconductors to which it gave 1 to 4 eV, HSE06 missed the measured gap by 0.3 eV on average, and was up to about 1 eV too narrow in ionic ones.", "Coordinates of k are in the reciprocal axes of the conventional cell.", "The remaining notes are on the crystal's structure and ground state.", "The gap in r²SCAN+rVV10 is typically 20 to 30% too narrow, by our tests."], "values": {"refractive_index_at_long_wavelengths": 2.36, "electronic_permittivity": 5.57, "refractive_index_at_589_nm": 2.57, "refractive_index_at_589_nm_by_polarisation": {"along a": 2.43, "along b": 2.46, "along c": 2.82}, "birefringence_at_long_wavelengths": 0.267, "birefringence_at_589_nm": 0.389, "abbe_number": null, "onset_of_direct_absorption_at_1_per_μm_eV": 2.4, "onset_above_band_gap_eV": 0.36, "onset_of_direct_absorption_at_10_per_μm_eV": 2.95, "direct_absorption_at_589_nm_per_μm": 0, "efficiency_of_an_ideal_solar_cell_0.5_μm_thick_by_direct_absorption_percent": 11.4}, "structure": {"cell": {"a": 7.413, "b": 14.144, "c": 6.171}, "sites": [["Cs", "8j", 0.1624, 0.351, 0], ["Si", "4a", 0, 0, 0.25], ["P", "8j", 0.153, 0.0874, 0]], "relaxed_in": "r²SCAN+rVV10", "starting_structure": "a measured one from the Crystallography Open Database"}, "ground_state": {"method": "r²SCAN+rVV10", "program": "dft", "energy_above_hull_meV_per_atom": 0, "magnetic_order": "none"}, "notes_on_the_results": {"notes": ["Every transition is moved up by 0.53 eV, which makes the least direct gap 2.36 eV, as in HSE06. The band gap in HSE06 is 2.04 eV, and without phonons nothing is absorbed between the two.", "The transition across r²SCAN+rVV10's least direct gap, at the zone-boundary point k = (0, 1, 0), is allowed: its Kane energy 2|p|²/m is 1.37 eV, as a mean over polarisations (0.00 along a, 0.00 along b and 4.1 along c).", "Some polarisation reaches 1 per μm at 2.36 eV, and at 2.70 eV all of them do, a spread of 0.34 eV. By axis, it is first reached at 2.70 eV along a, 2.63 eV along b and 2.36 eV along c.", "Up to 9 eV, the mean ε₂, smoothed, has peaks of 7.9 at 4.4 eV, 8.0 at 5.3 eV and 8.8 at 6.3 eV.", "The mean index rises by 0.2315 from 656 to 486 nm, for an Abbe number of 6.8, which doesn't count, since the crystal absorbs at or near those wavelengths.", "Sunlight (AM1.5G) offers 13.8 mA/cm² above the band gap of 2.04 eV, of which a film 500 nm thick on a mirror, with no reflection at its front, absorbs 7.2 by direct transitions. With only the radiative loss of a perfect absorber with that gap, a film's efficiency would be 11.4%. With so indirect a gap a real film also absorbs with a phonon's help, as silicon does, and could be far more efficient."]}, "run_times": {"this_property": ["HSE06 single point with band energies (10 atoms, 32 k-points, bands at 6 k-points): 17 s on 16 vCPUs (AMD EPYC).", "r²SCAN+rVV10 single point with independent-particle optics, 2 runs (10 atoms, 48 k-points): 18 s (1 k-point for the optics, 20 empty bands) and 86 s (57 empty bands) on 4 vCPUs (AMD EPYC).", "Together these used 11 vCPU-minutes."]}}